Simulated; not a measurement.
{"formula": "Cu6SnWS8", "space_group": "F-43m", "property": "orbital make-up of the electronic states", "method": {"name": "r²SCAN, with Löwdin's projections of the states", "program": "our DFT code", "known_error": "In our tests on 61 crystals, our DFT code and VASP agreed within 0.05 eV on a centre and 1 point on a share nine times in ten, but another choice of orbitals often changes a share by 10 to 60% of itself, and typically moves a centre by 0.1 eV, or by 0.3 for an early metal's d and 0.7 for a metal's p."}, "notes": ["Our DFT code projects the states on free atoms' orbitals, made orthogonal by Löwdin's method, and our own script averages over energy, so counts and shares are approximate.", "A shell's centre is the mean energy of the middle 80% of its filled states, over all its element's atoms, and its marks are the means around their 10% and 90% points. Its count includes its share of the bonds, so a formally empty shell has one too.", "Energies are from the valence-band top, and states are counted down to −12 eV, or −17 for Sn 5s, Sn 5p, W 5d and S 3p. A shell may have gaps between its marks, so its centre is a mean and needn't be a level. Weight in a distant band can pull a mark far out, and the centre too.", "The shares of the highest filled and the lowest empty state are means over any states that are degenerate with them. Those within 0.3 eV can differ, since a flatter band nearby can outweigh that state.", "The rest of the states lies in shells that aren't named, such as most elements' outer s, or in no orbital, as between the atoms. Most metals' empty p shells aren't projected on, so their neighbours' counts and shares take in part of that weight.", "These states are calculated without spin–orbit coupling, which would split Sn 5p and W 5d.", "The remaining notes are on the crystal's structure and ground state.", "r²SCAN puts Cu's and Ag's filled d levels too high, so such a compound's gap is typically 0.6 to 1.1 eV too narrow, and can close."], "caution": "The crystal's structure or ground state is in some doubt; see the notes after the results.", "values": {"filled_shells": {"Cu 3d": {"electrons_per_atom": 9.7, "centre_eV": -2.32, "lower_mark_eV": -4.3, "upper_mark_eV": -1.0}, "Sn 5s": {"electrons_per_atom": 1.2, "centre_eV": -8.83, "lower_mark_eV": -14.3, "upper_mark_eV": -4.5}, "Sn 5p": {"electrons_per_atom": 2.0, "centre_eV": null, "lower_mark_eV": null, "upper_mark_eV": -1.8}, "W 5d": {"electrons_per_atom": 4.9, "centre_eV": null, "lower_mark_eV": null, "upper_mark_eV": -1.7}, "S 3p": {"electrons_per_atom": 4.7, "centre_eV": -4.11, "lower_mark_eV": -6.1, "upper_mark_eV": -0.9}}, "shares_within_0.3_eV_of_the_valence_band_top_percent": {"Cu 3d": 48, "S 3p": 46, "W 5d": 3, "the rest": 4}, "shares_within_0.3_eV_of_the_conduction_band_bottom_percent": {"S 3p": 39, "Sn 5s": 28, "Cu 3d": 9, "Sn 5p": 1, "the rest": 23}, "shares_of_the_highest_filled_state_percent": {"S 3p": 47, "Cu 3d": 46, "W 5d": 3, "the rest": 4}, "shares_of_the_lowest_empty_state_percent": {"S 3p": 34, "Sn 5s": 29, "Cu 3d": 9, "the rest": 28}}, "structure": {"cell": {"a": 10.808}, "sites": [["Cu", "24f", 0.2515, 0, 0], ["Sn", "4c", 0.25, 0.25, 0.25], ["W", "4a", 0, 0, 0], ["S", "16e", 0.3803, 0.3803, 0.3803], ["S", "16e", 0.8795, 0.8795, 0.8795]], "relaxed_in": "r²SCAN", "starting_structure": "a calculated one from the Materials Cloud three-dimensional crystals database, as copied in the data set Massive Atomic Diversity"}, "ground_state": {"method": "r²SCAN", "program": "our DFT code", "energy_above_hull_meV_per_atom": 0, "magnetic_order": "none"}, "notes_on_the_results": {"notes": ["Part of Sn 5p lies far down, among the s bands, which pull its lower mark down to −13.5 eV, and can pull its centre too, which comes out at −6.37 eV, so neither is given as a value.", "Part of W 5d lies far down, among the s bands, which pull its lower mark down to −9.4 eV, and can pull its centre too, which comes out at −4.62 eV, so neither is given as a value.", "The remaining notes are on the crystal's structure and ground state.", "Learned potentials relaxed some other structures of this formula and put them higher, and DFT didn't calculate them, so one may still be lower."]}, "run_times": {"this_property": ["Our DFT code, r²SCAN single point with density of states (16 atoms, 5×5×5 k-mesh, 9×9×9 k-mesh for the density of states): 15 s on 16 vCPUs (AMD EPYC)."]}}